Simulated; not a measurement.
{"formula": "Zn8Se7S", "space_group": "F-43m", "property": "point defect", "of": {"defect": "F on Se's site", "site": ["Se", "24g", 0.5006, 0.25, 0.25]}, "method": {"name": "r²SCAN supercell at one k-point, searched from several starting structures in PBEsol, corrected for its size, and set against HSE06's band edges, with the energies of the states that are stable or nearly so from a larger supercell of 128 atoms", "program": "VASP 6.6.1, with our DFT code for the band edges and the permittivity, and pydefect 0.10.1 for the correction", "known_error": "Twenty donors' levels were 0.15 eV from measured ones on average, but the seven deeper than 0.1 eV were 0.4 off and the worst 1.4; formation energies were 0.5 eV off for Schottky and Frenkel pairs, nearly all in halides, and a like calculation of neutral oxygen vacancies was 0.8 eV off; those tests had no larger supercell."}, "notes": ["Only the nearest neighbours are listed, so longer bonds may be left out. An element's sites are numbered in the order in which the structure lists them. HSE06 often makes so wide a gap too narrow, by a few tenths of an eV or, in the widest, by over 2 eV, so levels may lie further from one edge or both than is given, and one just inside the true gap may be missed. The edges' error also passes into the formation energies of charged states, and of those with a shallow or localised carrier.", "The remaining notes are on the crystal's structure and ground state.", "The gap in r²SCAN is typically 20 to 30% too narrow, by our tests."], "values": {"host_band_gap_eV": 2.47, "stable_charges": [1, -1], "transition_levels": [{"charges": "+1/-1", "above_valence_band_eV": 1.94, "below_conduction_band_eV": 0.53}], "formation_energy_with_fermi_level_at_valence_band_top_eV": {"+1": -0.14, "0": 2.18, "-1": 3.74}, "formation_energy_with_fermi_level_in_mid_gap_eV": 1.09, "growth_for_these_energies": {"favours_the_defect": "most", "chemical_potentials_from_elements_at_0_K_eV": {"F": -3.89, "Se": -1.7}, "in_equilibrium_with": ["elemental Zn", "solid ZnS from the Materials Project", "solid ZnF₂ from the Materials Project"]}, "capture_of_a_carrier": {"charge_before": -1, "captures": "hole", "zero_phonon_line_eV": 1.56, "relaxation_energy_eV": 0.68, "mean_phonon_energy_meV": 21, "huang_rhys_factor": 32.7, "classical_barrier_to_nonradiative_capture_eV": 0.28, "emission_peak_if_radiative_eV": 0.88, "emission_width_at_300_K_eV": 0.45}}, "structure": {"cell": {"a": 11.264}, "sites": [["Zn", "16e", 0.1252, 0.1252, 0.1252], ["Zn", "16e", 0.6216, 0.6216, 0.6216], ["Se", "4a", 0, 0, 0], ["Se", "24g", 0.5006, 0.25, 0.25], ["S", "4b", 0.5, 0.5, 0.5]], "relaxed_in": "r²SCAN", "starting_structure": "an ordered model of a disordered alloy, made by putting other elements into a structure from the Materials Project or the Crystallography Open Database and relaxing it with the learned potential PET-OMat"}, "ground_state": {"method": "r²SCAN", "program": "our DFT code", "energy_above_hull_meV_per_atom": 5, "magnetic_order": "none"}, "notes_on_the_results": {"notes": ["Charges from +1 to −1 were calculated, in a supercell of 64 atoms whose images lie 11.3 Å apart. There, at one mean-value k-point, away from Γ, VASP relaxed 20 defect structures with PBEsol, and then, with r²SCAN, the best at each charge that the defect held. A relaxation stops, often at its first step in the second functional, once it is predicted to gain under 4 meV more in the first or 8 meV in the second, and that gain is counted. One that runs out of steps may have up to 50 meV left. The size correction (after Kumagai and Oba) uses a static permittivity of 9.4. Each of two sites of Se had its own search through the charges. The numbers here are for the site Se2, on which the defect costs least in r²SCAN, to within 0.05 eV, at a charge of −1.", "Aligned by the mean electrostatic potential, HSE06's valence-band top lies 0.34 eV below r²SCAN's, and its conduction-band bottom 0.21 eV above r²SCAN's, whose gap is 1.91 eV with the supercell's settings. Unless it is said below, a deep level stays put while those edges move, so its depth changes by that edge's shift.", "With r²SCAN, VASP also relaxed the states that are stable or nearly so in a larger supercell, of 128 atoms whose images lie 15.9 Å apart, and corrected them likewise. That changed their energies by +0.02 eV at +1, 0.00 eV at 0 and 0.00 eV at −1. The results include those changes, while the structures, the relaxation that follows a capture and any other state's energy are the first cell's. Counting from the valence-band top, the first cell alone gave (+1/−1) at 1.95 eV.", "The level (+1/−1) takes more than one electron at once (negative U), and there the charge 0 lies 0.38 eV higher.", "At a charge of +1, it has 3 Zn at 2.09 to 2.64 Å, where Se had 4 Zn at 2.45 Å (of which 1 Zn is now 3.55 Å away), and lies 0.6 Å off the site. At a charge of −1, it has 2 Zn at 1.99 Å, where Se had 4 Zn at 2.45 Å (of which 2 Zn are now 2.76 to 3.00 Å away), and lies 1.2 Å off the site, and 2 Zn atoms have moved 0.7 to 0.9 Å towards the defect's site.", "These energies put the crystal 5 meV per atom above its competing phases of other formulas, which is within the functional's error, so it is taken as level with them, which narrows the chemical potentials' range or fixes them.", "At a charge of −1 the defect can capture a hole from the valence-band top, which frees 1.56 eV. The atoms then move, by 8.5 amu^½ Å in mass-weighted distance, and give 0.68 eV to phonons, so the emission peaks at 0.88 eV. Of that relaxation, 0.07 eV is the correction for the cell's size, mostly for the ions' polarisation beyond it. The motion and its forces are only those within the cell. By the forces that set off that motion, the phonons' mean energy is 21 meV, and so the Huang–Rhys factor is 33. That makes the band 0.28 eV wide at half its height in the cold, and 0.45 eV at 300 K. The two states' parabolas cross 0.28 eV up, which is the classical barrier to capture without light. Any error in HSE06's gap passes into these energies. This capture is at the level (0/−1), 1.56 eV above the valence-band top and 0.91 eV below the conduction-band bottom. That isn't among the levels above, since the state at a charge of 0 misses being stable by 0.38 eV where it comes nearest. In that state, with one unpaired electron and 33% of the atoms' spin on one Zn, it has 3 Zn at 2.10 to 2.29 Å, where Se had 4 Zn at 2.45 Å (of which 1 Zn is now 2.99 Å away), and lies 0.7 Å off the site. Stiff modes rule the phonons' mean energy, so the Huang–Rhys factor is a lower bound. In our tests in GaN, this method's emission peaks were 0.15 to 0.9 eV too low.", "The levels on the other site are only for information, and are from r²SCAN's energies in the first supercell, counted from HSE06's valence-band top. On Se1 it costs 0.09 eV less in mid-gap, and has (+1/−1) at 2.04 eV.", "F₂ is taken as no richer than at 1000 K and 1 bar, and all else is at 0 K. With the Fermi level less than 0.14 eV above the valence-band top its energy is below zero, so it would form until it had pushed the Fermi level back."]}, "run_times": {"this_property": ["Our DFT code, r²SCAN single point (16 atoms, 3×3×3 k-mesh): 11 s on 4 vCPUs (AMD EPYC).", "Our DFT code, HSE06 single point with band energies (16 atoms, 3×3×3 k-mesh, bands at 1 k-point): 40 s on 16 vCPUs (AMD EPYC).", "Our DFT code, r²SCAN single point with band energies (16 atoms, 4×4×4 k-mesh, bands at 4 k-points): 17 s on 4 vCPUs (AMD EPYC).", "Our DFT code, r²SCAN DFPT Γ-point phonons, permittivity and Born charges with their ground state (16 atoms, 4×4×4 k-mesh, further k-points of its own for the field's response): 63 s on 16 vCPUs (AMD EPYC).", "pydefect, finite-size charge corrections, 21 runs: 2 to 3 s each on 4 vCPUs, summing to 44 s.", "Its runs, timed or not, include those on the perfect crystal, and any on an element, but not those behind its hull of competing phases."]}}